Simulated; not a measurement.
{"formula": "CoNi5Pt6", "space_group": "Cmmm", "property": "electric field gradients and quadrupole couplings", "method": {"name": "r²SCAN", "program": "our DFT code", "known_error": "These runs use our DFT code's usual PAW data, as the ground state did."}, "notes": ["The gradients are for atoms at rest. Vzz is the tensor's principal value of largest size. A coupling is the size of eQVzz/h, for the isotope's tabulated quadrupole moment Q (Stone, IAEA, INDC(NDS)-0833, 2021). A site's number counts its element's sites in the structure's order.", "Spin–orbit coupling is left out, which can move the gradients at and beside Pt. In our tests it moved some heavy elements' by next to nothing, and Bi's in Bi₂Se₃ by over half.", "The gradients are those of the magnetic state, whose order, uneven filling of the orbitals or slight distortion can give a site a gradient or an asymmetry that the structure's symmetry forbids. Where it makes a site's atoms differ, the largest is given. An NQR line leaves out the hyperfine field of that order, which would split it.", "The remaining notes are on the crystal's structure and ground state.", "r²SCAN can give a metal moments that are too large, or that the real one lacks, and can choose the wrong order."], "caution": "Some of these results are doubtful; see the notes after them.", "structure": {"cell": {"a": 3.841, "b": 11.526, "c": 7.145}, "sites": [["Co", "2a", 0, 0, 0], ["Ni", "2d", 0, 0, 0.5], ["Ni", "4i", 0, 0.3342, 0], ["Ni", "4j", 0, 0.3333, 0.5], ["Pt", "4l", 0, 0.5, 0.2505], ["Pt", "8n", 0, 0.1673, 0.2501]], "relaxed_in": "r²SCAN", "starting_structure": "a calculated one from the Alexandria database"}, "values": {"sites": {"Co": {"Vzz_1e21_V_per_m2": 3.32, "asymmetry": 0.12, "isotope": "59Co", "quadrupole_coupling_size_MHz": 33.8, "highest_NQR_line_MHz": 7.22}, "Ni1": {"Vzz_1e21_V_per_m2": 3.43, "asymmetry": 0.04, "isotope": "61Ni", "quadrupole_coupling_size_MHz": 13.4, "highest_NQR_line_MHz": 6.71}, "Ni2": {"Vzz_1e21_V_per_m2": 3.21, "asymmetry": 0.04, "isotope": "61Ni", "quadrupole_coupling_size_MHz": 12.6, "highest_NQR_line_MHz": 6.29}, "Ni3": {"Vzz_1e21_V_per_m2": 3.32, "asymmetry": 0.0, "isotope": "61Ni", "quadrupole_coupling_size_MHz": 13.0, "highest_NQR_line_MHz": 6.51}, "Pt1": {"Vzz_1e21_V_per_m2": 6.8, "asymmetry": 0.25, "Vzz_axis": "along c"}, "Pt2": {"Vzz_1e21_V_per_m2": 6.74, "asymmetry": 0.13, "Vzz_axis": "along c"}}}, "ground_state": {"method": "r²SCAN", "program": "our DFT code", "energy_above_hull_meV_per_atom": 0, "magnetic_order": "ferromagnetic"}, "notes_on_the_results": {"notes": ["At Pt1, a coarser mesh of k-points changes the gradient by 7%.", "At Pt2, a coarser mesh of k-points changes the gradient by 6%.", "The gradient at Pt1 and Pt2 is what is left of large parts that cancel.", "The gradient at Ni1, Ni2 and Ni3 is less sure than the known error says. In our repeats of gradients over 0.3 × 10²¹ V/m² that passed our other checks, our DFT code's and VASP's sizes differed by over a quarter at 17 of 48 sites of Ni, against 4% of the sites of most other elements.", "At Co, Ni1, Ni2 and Ni3, a coarser mesh of k-points may change the gradient by up to a quarter, or by 0.04 × 10²¹ V/m² where it is small.", "We haven't compared a gradient at Pt1 and Pt2 with measurement, so the known error doesn't cover it."]}, "run_times": {"this_property": ["Our DFT code, r²SCAN single point with electric field gradients (12 atoms, 1,152 k-points, spin-polarised): 3.1 min on 16 vCPUs (Intel Xeon).", "Our DFT code, r²SCAN single point with electric field gradients on a coarser k-mesh as a check (12 atoms, 540 k-points, spin-polarised): 4.6 min on 4 vCPUs (Intel Xeon).", "Together these used 68 vCPU-minutes."]}}